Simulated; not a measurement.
{"formula": "CsLiSnO3", "space_group": "P2_1/m", "property": "refractive index and optical absorption", "method": {"name": "r²SCAN by independent particles, moved to HSE06's gap, without excitons, local fields, phonons or spin–orbit coupling", "program": "dft", "known_error": "In our tests on 54 crystals with direct gaps over 1.2 eV, it missed the refractive index measured below the gap by 3% on average, while Abbe numbers were about a quarter too high, and absorption near the edge was often only half the measured."}, "notes": ["The remaining notes are on the crystal's structure and ground state.", "The gap in r²SCAN is typically 20 to 30% too narrow, by our tests."], "structure": {"cell": {"a": 7.675, "b": 3.35, "c": 8.054, "beta": 114}, "sites": [["Cs", "2e", 0.2321, 0.25, 0.2722], ["Li", "2e", 0.0744, 0.25, 0.5968], ["Sn", "2e", 0.6804, 0.25, 0.1474], ["O", "2e", 0.1557, 0.25, 0.8629], ["O", "2e", 0.513, 0.25, 0.8685], ["O", "2e", 0.8158, 0.25, 0.4184]], "relaxed_in": "r²SCAN", "starting_structure": "a calculated one from the Alexandria database"}, "values": {"refractive_index_at_long_wavelengths": 1.81, "electronic_permittivity": 3.27, "refractive_index_at_589_nm": 1.84, "refractive_index_at_589_nm_by_polarisation": {"at 24° from a": 1.8, "at 48° from c": 1.84, "along b": 1.87}, "birefringence_at_long_wavelengths": 0.066, "birefringence_at_589_nm": 0.068, "abbe_number": 36, "onset_of_direct_absorption_at_1_per_μm_eV": 4.34, "onset_above_band_gap_eV": 0.24, "onset_of_direct_absorption_at_10_per_μm_eV": 5.18, "direct_absorption_at_589_nm_per_μm": 0, "efficiency_of_an_ideal_solar_cell_0.5_μm_thick_by_direct_absorption_percent": 0.0}, "ground_state": {"method": "r²SCAN", "program": "dft", "energy_above_hull_meV_per_atom": 48, "magnetic_order": "none"}, "notes_on_the_results": {"notes": ["Every transition is moved up by 0.97 eV, which makes the least direct gap 4.27 eV, as in HSE06. The band gap in HSE06 is 4.10 eV, and without phonons nothing is absorbed between the two.", "The transition across r²SCAN's least direct gap, at Γ, is allowed: its Kane energy 2|p|²/m is 1.18 eV, as a mean over polarisations. That is summed over the 2 transitions within about 0.03 eV of the lowest.", "Some polarisation reaches 1 per μm at 4.30 eV, and at 4.65 eV all of them do, a spread of 0.36 eV. The first polarisation lies at 28° from c and the last at 35° from c, 63° apart.", "Up to 11 eV, the mean ε₂, smoothed by 0.1 eV, has peaks of 3.3 at 8.9 eV and 3.3 at 10.3 eV.", "The onsets share the error of HSE06's gap. In our tests on crystals other than halides to which it gave 4 to 6 eV, HSE06 missed 14 measured band gaps by 0.4 eV on average, nearly always too narrow, and 28 edges of absorption by as much, either way."]}, "run_times": {"this_property": ["HSE06 single point with band energies (12 atoms, 48 k-points, bands at 6 k-points): 21 s on 16 vCPUs (Intel Xeon).", "r²SCAN single point with independent-particle optics (12 atoms, 100 k-points, 50-point k-mesh for the optics, 84 bands, k·p interpolation between the k-points): 33 s on 4 vCPUs (Intel Xeon).", "r²SCAN single point with independent-particle optics (12 atoms, 100 k-points, 1 k-point for the optics, 21 empty bands): 15 s on 4 vCPUs (Intel Xeon).", "Together these used 8.8 vCPU-minutes."]}}